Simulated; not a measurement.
{"formula": "MgCoMn3O8", "space_group": "R-3m", "property": "magnetic ground state among collinear orders", "method": {"name": "r²SCAN+U (U = 2.3 eV on Co and 1.7 eV on Mn)", "program": "dft", "known_error": "On oxides and halides with a U in our tests, it told rightly whether a magnet has a net moment or is an antiferromagnet in 158 of 184, missed measured ordered moments by 0.3 μB on average, and gave an order to 10 of 11 that really have none. Its competing phases and elements may have used any of our builds. Put on one zero, their energies agreed within 0.13 meV per atom in nine of ten, but about one magnetic run in fifty ended in another state."}, "notes": ["The moments are spins alone, and a site's is that within a sphere whose radius is about 0.4 of its atom's shortest bond.", "A label such as O2 counts that element's sites, in the structure's order.", "In our tests on oxides, the gap in r²SCAN with a U missed measured ones by 0.5 eV on average, and was about as often too wide as too narrow."], "caution": "Some of these results are doubtful; see the notes after them.", "structure": {"cell": {"a": 5.789, "c": 14.727}, "sites": [["Mg", "3a", 0, 0, 0], ["Co", "3b", 0, 0, 0.5], ["Mn", "9e", 0.5, 0, 0], ["O", "6c", 0, 0, 0.2674], ["O", "18h", 0.1544, 0.8456, 0.5982]], "relaxed_in": "r²SCAN+U (U = 2.3 eV on Co and 1.7 eV on Mn)", "starting_structure": "a calculated one from the Materials Project"}, "values": {"magnetic_order": "ferrimagnetic", "kind_of_order_is_decided_in_this_method": true, "net_moment_μB_per_formula_unit": 6.0, "magnetisation_T": 0.49, "site_moments_μB": {"Co": -2.63, "Mn": 2.69, "O2": -0.05, "O1": -0.07}, "list_of_orders": [{"order": "the ground state's order (spins opposed in none of the Mn–Mn pairs at 2.89 Å and all of the Co–Mn pairs at 2.97 Å)", "energy_meV_per_magnetic_atom": -10.7}, {"order": "spins opposed in none of the Mn–Mn pairs at 2.89 Å and half of the Co–Mn pairs at 2.97 Å", "energy_meV_per_magnetic_atom": -6.6}, {"order": "parallel spins", "energy_meV_per_magnetic_atom": 0}]}, "ground_state": {"method": "r²SCAN+U", "program": "dft", "energy_above_hull_meV_per_atom": 51}, "notes_on_the_results": {"notes": ["By their coarse meshes of k-points, the list's energies can be several meV off.", "The crystal's relaxation began in space group C2/m with 13 atoms in the primitive cell, and ended within 0.03 Å of the higher symmetry of space group R-3m.", "Spins are parallel out to 2.89 Å, and opposed in all of the Co–Mn pairs at 2.97 Å.", "This is the lowest state found from ten collinear starts. The list's distances and energies, per Co or Mn atom, are from rougher runs with fewer k-points, on the structure relaxed from parallel spins. With the two compared states relaxed and with the full k-points, this state lies 11.1 meV per Co or Mn atom below parallel spins. The list leaves out further states, from +4.0 up.", "The electrons with a U may settle in several states, and this is the lowest that a search found in this cell."]}}